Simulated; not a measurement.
{"material": "amorphous Ta₆₄Si₃₀Te₆ oxide", "family": "optical oxide films and glasses", "design": {"base": "Ta", "second": "Si", "second_percent": 30, "third": "Te", "third_percent": 6, "fourth": null, "fourth_percent": 0}, "nominal_atomic_percent": {"O": 69.88, "Si": 9.04, "Ta": 19.28, "Te": 1.81}, "method": "One cell of this glass, which learned potentials quenched from the melt and DFT then relaxed. One cell's values scatter about the glass's. Springs kept the hot anions from pairing. So fast a quench leaves more disorder than a real glass has, and the composition may really crystallise or unmix. VASP then calculated the cells in r²SCAN+rVV10 at one k-point, without spin. A cell counts as relaxed if no force is over 0.15 eV/Å. A learned potential proposes how the ions follow a strain or a field, and directions in which it slides are pinned. That can leave one cell's modulus a fifth too high. The moduli are Voigt's averages, an upper bound. Neighbours are counted within 1.32 times the cation's usual distance to its three nearest anions, and their means are over the cations. The mean bond length averages each kind of bond's median. The formation energy is from the elements' crystals and molecules, whose runs had their own cutoff and k-meshes, with no correction. The electrons' responses are plain r²SCAN's. The spectrum is of independent electrons on a finer mesh, with the empty bands raised by HSE06's shift. Tauc's line is fitted where α is 30,000 to 200,000 per cm, and no gap is given where it ends well below the cells' lowest transitions. The index is at 633 nm, from ε∞ in a finite field, with that spectrum's dispersion.", "check_against_measurements": {"summary": "Against measurements on dense films and bulk glasses of oxides and oxynitrides, this method's mean error, and its root-mean-square error in a change, were: density 1% low and 5% (45 cases); Young's modulus 18% low and 21% (29 cases); index 1% high and 3% (34 cases); dielectric constant κ 3% low and 37% (76 cases); Tauc gap 13% low and 23% (31 cases, and 1 with no value). Over amorphous materials of all sorts, they were 1% high and 2% for 50 bond lengths, and 1% high and 13% for 53 coordination numbers. No formation energy or thermal conductivity was compared.", "properties": {"density": {"bar": "met", "least_change_taken_as_resolved": "12%"}, "Young's modulus": {"bar": "missed, with an error in a change of 21% (23% among films), against a bar of 11% and 64% for predicting no change", "least_change_taken_as_resolved": "26%"}, "refractive index": {"bar": "missed, with an error in a change of 4.1% among films, against a bar of 3.5% and 19% for predicting no change", "least_change_taken_as_resolved": "7%"}, "dielectric constant κ": {"bar": "missed, with an error in a change of 37% (45% among films), against a bar of 15% and 90% for predicting no change", "least_change_taken_as_resolved": "57%"}, "Tauc gap": {"bar": "missed, with an error in a change of 23%, against a bar of 9% and 39% for predicting no change", "least_change_taken_as_resolved": "26%"}, "mean bond length": {"bar": "missed, with an error in a change of 2.7% among films, against a bar of 2% and 22% for predicting no change", "least_change_taken_as_resolved": "4%"}, "mean coordination number": {"bar": "missed, with an error in a change of 13% (15% among films), against a bar of 10% and 69% for predicting no change", "least_change_taken_as_resolved": "17%"}}}, "atoms_in_the_cell": {"O": 72, "Si": 9, "Ta": 20, "Te": 2}, "density_g_per_cm3": 5.778, "youngs_modulus_gpa": 77.546, "mean_coordination": 4.871, "mean_bond_length_angstrom": 1.864, "formation_energy_ev_per_atom": -2.893, "bulk_modulus_gpa": 53.056, "shear_modulus_gpa": 30.86, "failures": [], "structure_from_the_learned_potential": {"cubic_cell_side_angstrom": 11.506, "positions_angstrom": {"O": [[0.105, 8.714, 0.178], [1.839, 11.119, 8.452], [2.162, 6.368, 0.109], [4.175, 11.362, 0.256], [8.252, 9.323, 0.277], [5.646, 5.417, 5.36], [9.749, 7.758, 4.877], [11.235, 4.298, 9.377], [4.903, 7.881, 4.611], [1.514, 2.902, 11.213], [4.689, 2.975, 5.172], [5.083, 10.697, 4.946], [0.445, 9.172, 4.166], [3.957, 6.254, 7.377], [6.891, 6.614, 7.336], [6.609, 4.671, 0.78], [9.69, 6.785, 8.193], [0.383, 0.233, 4.108], [8.234, 1.134, 1.592], [9.648, 2.54, 4.994], [4.758, 10.932, 8.874], [10.156, 10.689, 10.402], [1.898, 4.725, 2.412], [2.404, 1.891, 4.037], [7.255, 9.071, 9.391], [2.913, 9.011, 0.198], [8.258, 3.773, 9.784], [5.119, 4.358, 2.968], [3.549, 1.603, 10.127], [2.688, 4.715, 9.434], [2.787, 3.781, 6.882], [3.224, 9.587, 6.596], [4.435, 9.438, 2.295], [9.863, 3.353, 7.422], [5.927, 2.33, 11.282], [2.237, 0.447, 1.957], [7.752, 1.003, 4.192], [5.911, 1.709, 2.49], [7.874, 6.626, 10.065], [3.776, 0.781, 6.641], [11.485, 4.869, 0.643], [5.602, 8.8, 7.066], [5.459, 5.184, 9.678], [5.991, 1.836, 8.621], [0.456, 9.295, 9.299], [9.921, 8.567, 2.176], [0.727, 6.55, 9.731], [0.337, 3.823, 4.303], [2.704, 8.371, 9.041], [6.782, 11.282, 10.727], [7.441, 2.328, 6.482], [11.168, 1.377, 8.794], [9.717, 3.385, 2.158], [1.26, 7.398, 2.59], [9.724, 10.366, 4.989], [0.321, 2.106, 2.243], [0.777, 7.626, 7.169], [7.411, 8.97, 4.568], [1.168, 0.274, 11.105], [5.578, 9.105, 11.484], [3.665, 2.829, 1.136], [0.165, 4.973, 6.661], [0.392, 10.323, 6.463], [6.691, 11.387, 7.037], [8.513, 1.268, 8.602], [8.584, 8.873, 6.942], [1.021, 2.039, 6.299], [10.635, 5.863, 3.134], [7.216, 3.59, 4.302], [6.745, 10.67, 2.597], [10.518, 11.298, 1.546], [10.094, 2.151, 11.1]], "Si": [[4.271, 9.771, 0.708], [1.336, 1.099, 3.12], [7.186, 1.277, 7.662], [7.162, 0.691, 2.73], [6.962, 9.686, 10.869], [5.663, 4.075, 4.467], [11.365, 10.456, 4.956], [8.045, 2.38, 4.994], [8.829, 9.038, 5.338]], "Ta": [[10.008, 1.679, 1.332], [1.08, 4.632, 10.641], [10.085, 9.767, 0.546], [1.694, 9.395, 7.599], [4.903, 10.598, 7.048], [11.179, 3.231, 5.955], [3.028, 2.21, 5.798], [5.694, 9.495, 3.779], [9.723, 2.643, 9.112], [7.993, 7.713, 8.326], [7.064, 5.023, 10.495], [11.37, 4.287, 2.514], [5.328, 0.88, 10.129], [5.289, 7.056, 6.281], [5.451, 3.179, 1.443], [2.621, 1.395, 0.27], [10.958, 7.745, 3.395], [1.629, 8.17, 10.551], [0.309, 11.32, 9.56], [11.43, 6.231, 8.001]], "Te": [[4.061, 4.459, 8.196], [2.672, 6.358, 1.985]]}}, "structure_relaxed_by_dft": {"cubic_cell_side_angstrom": 11.491, "positions_angstrom": {"O": [[0.106, 8.685, 0.2], [1.91, 11.032, 8.428], [2.184, 6.297, 0.087], [4.165, 11.37, 0.247], [8.251, 9.374, 0.346], [5.377, 5.321, 5.417], [9.798, 7.787, 4.883], [11.1, 4.343, 9.355], [5.03, 7.857, 4.655], [1.463, 2.912, 11.189], [4.699, 2.819, 5.168], [5.115, 10.618, 5.006], [0.529, 9.159, 4.075], [3.905, 6.216, 7.481], [6.888, 6.455, 7.157], [6.56, 4.786, 0.758], [9.512, 6.913, 8.181], [0.436, 0.245, 4.065], [8.245, 1.109, 1.558], [9.637, 2.602, 4.95], [4.798, 10.891, 8.908], [10.195, 10.673, 10.373], [1.889, 4.67, 2.367], [2.424, 1.91, 4.033], [7.357, 9.217, 9.421], [2.92, 8.986, 0.224], [8.222, 3.808, 9.729], [5.052, 4.35, 2.991], [3.549, 1.644, 10.091], [2.542, 4.662, 9.334], [2.758, 3.756, 6.775], [3.425, 9.276, 6.721], [4.433, 9.415, 2.307], [9.831, 3.269, 7.395], [5.941, 2.43, 11.215], [2.272, 0.484, 1.934], [7.746, 1.047, 4.152], [5.931, 1.784, 2.432], [7.547, 6.671, 9.873], [3.779, 0.654, 6.668], [11.419, 4.879, 0.65], [5.881, 8.666, 7.274], [5.274, 5.04, 9.695], [5.992, 1.798, 8.59], [0.505, 9.25, 9.291], [9.909, 8.6, 2.194], [0.621, 6.556, 9.755], [0.377, 3.861, 4.316], [2.725, 8.26, 9.082], [6.78, 11.348, 10.805], [7.464, 2.269, 6.478], [11.194, 1.408, 8.815], [9.689, 3.368, 2.191], [1.268, 7.316, 2.527], [9.83, 10.395, 4.998], [0.347, 2.144, 2.234], [0.727, 7.605, 7.225], [7.501, 9.061, 4.482], [1.215, 0.261, 11.047], [5.584, 9.132, 11.469], [3.671, 2.901, 1.058], [0.028, 5.014, 6.68], [0.599, 10.26, 6.381], [6.722, 11.305, 7.053], [8.509, 1.226, 8.638], [8.591, 8.964, 6.892], [0.999, 1.994, 6.286], [10.585, 5.86, 3.137], [7.162, 3.633, 4.36], [6.675, 10.713, 2.56], [10.587, 11.309, 1.546], [10.087, 2.18, 11.086]], "Si": [[4.269, 9.777, 0.721], [1.366, 1.134, 3.092], [7.207, 1.227, 7.663], [7.144, 0.73, 2.694], [6.98, 9.746, 10.903], [5.574, 4.015, 4.493], [11.467, 10.433, 4.909], [8.034, 2.409, 4.984], [8.889, 9.09, 5.304]], "Ta": [[10.009, 1.685, 1.333], [1.001, 4.648, 10.608], [10.099, 9.785, 0.556], [1.756, 9.272, 7.622], [4.938, 10.526, 7.095], [11.17, 3.247, 5.951], [3.014, 2.118, 5.815], [5.733, 9.476, 3.775], [9.69, 2.646, 9.12], [7.726, 7.861, 8.171], [6.948, 5.016, 10.41], [11.34, 4.29, 2.522], [5.332, 0.917, 10.14], [5.241, 6.986, 6.338], [5.453, 3.268, 1.408], [2.608, 1.446, 0.249], [10.966, 7.738, 3.373], [1.626, 8.118, 10.582], [0.353, 11.297, 9.503], [11.221, 6.258, 8.039]], "Te": [[3.977, 4.4, 8.177], [2.684, 6.286, 1.968]]}}, "run_times": ["melt and quench on the learned potential PET-MAD-S 1.6 (with VASP's single points, to correct its pressure), 6 runs (96 to 103 atoms): 5,785 to 8,170 s each on 4 vCPUs (Intel Xeon).", "r²SCAN+rVV10 relaxation in VASP, 6 runs (96 to 103 atoms): 540 to 1,707 s each on 16 vCPUs (AMD EPYC, Intel Xeon).", "r²SCAN response to a field in VASP, 4 runs (96 to 103 atoms): 1,344 to 3,962 s each on 16 vCPUs (AMD EPYC, Intel Xeon).", "r²SCAN+rVV10 force constants in VASP, 4 runs (96 to 103 atoms): 528 to 2,873 s each on 16 vCPUs (AMD EPYC, Intel Xeon).", "r²SCAN+rVV10 elastic constants in VASP, 6 runs (96 to 103 atoms): 804 to 1,997 s each on 16 vCPUs (AMD EPYC, Intel Xeon).", "HSE06 levels in VASP, 4 runs (96 to 103 atoms): 237 to 448 s each on 16 vCPUs (AMD EPYC).", "r²SCAN optical spectrum in VASP, 4 runs (96 to 103 atoms): 772 to 1,181 s each on 16 vCPUs (AMD EPYC, Intel Xeon).", "r²SCAN response to a field in VASP (again, by damped steps, as the Born charges had missed their sum rule) (96 atoms): 2,239 s on 16 vCPUs (Intel Xeon)."]}